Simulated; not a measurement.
{"formula": "Gd2YN3", "space_group": "P-3m1", "property": "magnetic moments under pressure", "method": {"name": "r²SCAN, from cells of slightly less and more volume with the shape and atoms relaxed, at 0 K", "program": "dft", "known_error": "In our tests of r²SCAN on three strongly magnetic metals, the net moment's fall with pressure was within 12% of the measured one in two of them, but three times too small in YFe₂, and in 29 crystals whose d ln m/d ln V was 1 or more, another meta-GGA found no magnetic order in half, and typically differed by a factor of two in the rest."}, "notes": ["The remaining notes are on the crystal's structure and ground state.", "r²SCAN can choose the wrong magnetic order in a metal."], "caution": "The crystal's structure or ground state is in some doubt; see the notes after the results.", "structure": {"cell": {"a": 3.499, "c": 8.574}, "sites": [["Gd", "2d", "1/3", "2/3", 0.3319], ["Y", "1a", 0, 0, 0], ["N", "1b", 0, 0, 0.5], ["N", "2d", "1/3", "2/3", 0.8361]], "relaxed_in": "r²SCAN", "starting_structure": "a calculated one from the Open Quantum Materials Database"}, "values": {"log_moment_slope_with_log_volume": -0.02, "hydrostatic_bulk_modulus_GPa": 162}, "ground_state": {"method": "r²SCAN", "program": "dft", "energy_above_hull_meV_per_atom": 3, "magnetic_order": "ferromagnetic", "kind_of_order_is_decided_in_this_method": false}, "notes_on_the_results": {"notes": ["With 2% less and more volume (steps of 0.02 in ln V), and the shape and atoms relaxed, in the same magnetic order, the pressure changes by +3.38 and −3.11 GPa, which is a bulk modulus of 162 GPa. Each 1% of volume changes a by 0.34% and c by 0.33%.", "The integral of the spin density's size, which is 2.42 μB per atom, changes by +0.05% when squeezed and by −0.04% when stretched, so d ln m/d ln V is −0.02. The net moment doesn't change.", "The remaining notes are on the crystal's structure and ground state.", "The magnetic order is undecided, since the lowest states are too close to rank with confidence.", "The gap depends on the order: in r²SCAN and on the same k-points, another state, with opposed spins and no net moment, has a gap of 0.27 eV.", "The ground state's bands, in r²SCAN, touch or overlap only slightly, and that functional can close a real gap."]}, "run_times": {"this_property": ["r²SCAN relaxation in a fixed cell, 5 runs (6 atoms, 1,125 k-points, spin-polarised): from 12 s (1 step) to 22 s (2 steps) on 16 vCPUs (Intel Xeon), summing to 86 s."]}}